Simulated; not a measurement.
{"formula": "SrCaNiZn", "space_group": "R3m", "property": "plasma frequency and Fermi velocity", "method": {"name": "r²SCAN+rVV10", "program": "The DFT code and BoltzTraP2 26.3.1", "known_error": "In our tests on 28 metals, its plasma frequencies missed the measured ones by 13% in the median and were mostly too high, most of all in the magnets Fe and FeSn, at 1.7 and 2.6 times the measured."}, "notes": ["BoltzTraP2 interpolated the bands from 512 irreducible k-points. The sums over the Fermi surface are at 300 K, without spin–orbit coupling. The plasma frequency is Drude's, unscreened. All electrons are taken to have one mean free path λ, which isn't calculated. Correlations that make electrons heavier are left out."], "structure": {"cell": {"a": 4.174, "c": 22.598}, "sites": [["Sr", "3a", 0, 0, 0], ["Ca", "3a", 0, 0, 0.1741], ["Ni", "3a", 0, 0, 0.4256], ["Zn", "3a", 0, 0, 0.7595]], "relaxed_in": "r²SCAN+rVV10", "starting_structure": "a calculated one from the Alexandria database"}, "values": {"plasma_frequency_eV": 3.9, "rms_fermi_velocity_1e5_m_per_s": 5.41, "resistivity_times_mean_free_path_1e-16_ohm_m2": 18.7, "lowest_plasma_frequency_eV": 3.85, "highest_plasma_frequency_eV": 3.92, "resistivity_times_mean_free_path_along_best_axis_1e-16_ohm_m2": 18.4, "resistivity_times_mean_free_path_along_worst_axis_1e-16_ohm_m2": 19.2}, "ground_state": {"method": "r²SCAN+rVV10", "program": "dft", "energy_above_hull_meV_per_atom": 32, "magnetic_order": "none"}, "notes_on_the_results": {"notes": ["The plasma frequency is 3.92 eV in the ab plane and 3.85 along c, with a root mean square of 3.90. On their own k-mesh, these sums have 0.57 states per eV and atom at the Fermi level.", "The resistivity times λ is 18.4 × 10⁻¹⁶ Ω m² in the ab plane and 19.2 along c, with a harmonic mean of 18.7."]}, "run_times": {"this_property": ["r²SCAN+rVV10 single point with band energies, 2 runs (4 atoms, 400 k-points): 13 s (bands at 80 k-points) and 16 s (bands at 213 k-points) on 4 vCPUs (AMD EPYC).", "r²SCAN+rVV10 single point with band energies, 3 runs (4 atoms, 400 k-points): from 8 s (bands at 512 k-points) to 11 s (bands at 320 k-points) on 16 vCPUs (AMD EPYC), summing to 27 s.", "BoltzTraP2, band interpolation and Boltzmann transport, 3 runs (4 atoms, 3 bands): from 6 s (213 irreducible k-points) to 7 s (512 irreducible k-points) on 4 vCPUs (Intel Xeon), summing to 20 s.", "Together these used 10 vCPU-minutes."]}}